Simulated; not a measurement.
{"material": "Fm-3m AcH₂(110) on Cmcm YGe(010)", "family": "joints between two conductors", "design": {"substrate": "YGe", "film": "AcH2", "fit": 1}, "method": "One abrupt interface between two stoichiometric slabs in vacuum, at 0 K, with the film strained to the substrate. Indices are on the axes of each space group's standard setting. Each crystal was relaxed beforehand in r²SCAN+rVV10 in VASP. The learned potential PET-MAD ranked its faces and endings, and with D3 chose the arrangement, and but for magnetic metals and some other magnets set the film's thinning and inner displacements and each slab's far face, which DFT holds as they are. r²SCAN+rVV10 in our DFT code (PAW, 480 eV, dipole correction) relaxed up to 6 Å on each side of the interface, and the same atoms of each slab alone, for up to three pairs of endings. The values are those of the pair with the highest work of separation less the cost of its two cuts, which is the potential's less what the bare slabs gain in DFT.", "check_against_measurements": {"summary": "The works were compared with published values for 30 pairs. The 6 pairs of solid elements, whose values rest on estimated surface energies, were 0.27 J/m² off (root mean square), but the 24 of a metal on a carbide, nitride or boride, mostly measured as liquid drops and then raised by 28% (the median by which the solid metals' calculated surface energies exceed their liquids' measured surface tensions), were 1.3 J/m² too high on average, and their differences hardly beat predicting none (1.15 against 1.26 J/m²). The work functions of 41 faces, nearly all of elements, were 0.31 eV off, and 0.11 eV too low on average. Works between other compounds, and the distance, are unchecked. About a fifth of the library was added after this comparison: most of its magnets, ordered alloys and semimetals, every crystal of over 24 atoms, and those with Pr, Nd or a noble gas.", "properties": {"work of separation": {"bar": "missed, with an error in a change of 1.18 J/m², against a bar of 0.45 and 1.44 for predicting no change", "least_change_taken_as_resolved": "1.45 J/m²"}, "contact potential": {"bar": "missed, with an error in a change of 0.41 eV, against a bar of 0.30 and 0.82 for predicting no change", "least_change_taken_as_resolved": "0.45 eV"}}}, "warnings": ["Nothing tests how far the two crystals would react in time, or whether this interface could be grown. Other faces, endings or oxygen contents can give very different values."], "substrate": {"formula": "YGe", "space_group": "Cmcm", "lattice_lengths_A": [4.276, 10.685, 3.942], "face": "(010)", "cells_in_the_ending": 1, "outer_planes_before_relaxing": "Y, Ge at 0.6 Å, Ge at 2.4 Å, Y at 3.0 Å", "on_the_relaxed_bare_face": "each element's outermost atom lies at a depth of 0.0 Å for Y and 0.4 Å for Ge", "bare_work_function_eV": 2.62}, "film": {"formula": "AcH2", "space_group": "Fm-3m", "lattice_lengths_A": [5.901, 5.901, 5.901], "face": "(110)", "cells_in_the_ending": 1, "outer_planes_before_relaxing": "AcH₂, AcH₂ at 2.1 Å", "on_the_relaxed_bare_face": "each element's outermost atom lies at a depth of 0.0 Å for H and 0.1 Å for Ac", "note": "The lattice lengths are the unstrained crystal's, and the bare levels the strained film's.", "bare_work_function_eV": 1.82}, "fit": "2 cells of AcH₂(110) on 3 of YGe(010), with [1-10] along [100], in 50.6 Å² and 72 atoms; the film is strained by +2.5% and +0.2% in the plane and −0.4% along its normal", "values": {"work_of_separation_J_per_m2": 1.56, "shortest_distance_across_A": 2.3, "contact_potential_eV": -0.81}, "standard_errors": {}, "definitions": {"work_of_separation_J_per_m2": "The energy to part the interface into two relaxed slabs, with the film still strained.", "shortest_distance_across_A": "The shortest distance between an atom of the substrate and one of the film.", "contact_potential_eV": "The film's work function less the substrate's, on the bare faces that join."}, "search": ["the learned potential PET-MAD, with D3's dispersion, relaxed 32 placings of 2 pairs of endings, and has a work of separation of 1.75 J/m² for this one", "YGe ends, before relaxing and in one cell of its face, in Y, Ge at 0.6 Å, Ge at 2.4 Å, Y at 3.0 Å", "AcH₂ ends, before relaxing and in one cell of its face, in AcH₂, AcH₂ at 2.1 Å"], "other_endings": ["in the same DFT with YGe ending in Ge, Y at 0.6 Å, Y at 3.0 Å, which ranks 0.11 J/m² behind: contact potential −2.63 eV and work of separation 1.47 J/m², with a bare work function of 4.45 eV for YGe and H–Y nearest across (its joined cell's furthest atom, of Ac, moved 0.74 Å)"], "bonding": "shortest distance across 2.30 Å (H–Y, the film's atom first); contacts within 1.17 times their covalent radii and 0.7 Å of both atoms' shortest: H–Y 7.9 per nm² at 2.30–2.33 Å, Ac–Ge 4.0 per nm² at 3.20 Å", "structure": {"cell_A": [[0.0, 4.276, 0.0], [-11.827, 0.0, 0.0], [0.0, 0.0, 40.32]], "symbols": "Y Ge Ge Y Y Ge Ge Y Y Ge Ge Y Y Ge Ge Y Y Ge Ge Y Y Ge Ge Y Y Ge Ge Y Y Ge Ge Y Y Ge Ge Y Ac H H Ac H H Ac H H Ac H H Ac H H Ac H H Ac H H Ac H H Ac H H Ac H H Ac H H Ac H H", "substrate_atoms": 36, "positions_from_the_learned_potential_A": [[-6.91, 0.01, 7.15], [-4.94, 2.14, 7.58], [-6.9, 2.14, 9.44], [-4.93, 0.0, 10.02], [-6.9, 2.14, 12.4], [-4.93, 4.28, 12.97], [-6.9, 0.0, 14.78], [-4.93, 2.14, 15.36], [-6.86, 4.28, 17.76], [-4.93, 2.14, 18.39], [-6.89, 2.14, 20.12], [-4.93, 4.27, 21.07], [-2.96, 0.01, 7.15], [-0.99, 2.14, 7.58], [-2.96, 2.14, 9.44], [-0.99, 0.0, 10.02], [-2.96, 2.14, 12.4], [-0.99, 4.28, 12.97], [-2.96, 0.0, 14.78], [-0.99, 2.14, 15.36], [-3.0, 4.27, 17.76], [-1.01, 2.14, 18.28], [-2.97, 2.14, 20.12], [-0.9, 4.27, 20.59], [-10.85, 0.01, 7.15], [-8.88, 2.14, 7.58], [-10.85, 2.14, 9.44], [-8.87, 0.0, 10.02], [-10.84, 2.14, 12.4], [-8.87, 4.28, 12.97], [-10.84, 0.0, 14.78], [-8.87, 2.14, 15.36], [-10.84, 4.27, 17.71], [-8.85, 2.14, 18.28], [-10.84, 2.14, 20.07], [-8.95, 4.27, 20.59], [-4.93, 4.27, 33.14], [-3.6, 2.13, 33.16], [-6.28, 2.13, 33.17], [-7.89, 2.13, 31.21], [-6.43, 4.26, 31.22], [-3.44, 4.27, 31.22], [-4.93, 4.27, 29.13], [-3.49, 2.13, 29.16], [-6.39, 2.13, 29.16], [-7.92, 2.13, 27.13], [-6.48, 4.27, 27.15], [-3.39, 4.27, 27.15], [-4.93, 4.27, 25.13], [-3.55, 2.13, 25.18], [-6.32, 2.13, 25.18], [-7.68, 2.13, 23.2], [-6.29, 4.27, 22.95], [-3.58, 4.27, 22.95], [-10.85, 4.27, 33.14], [-9.52, 2.13, 33.16], [-0.36, 2.13, 33.17], [-1.98, 2.13, 31.21], [-0.52, 4.26, 31.22], [-9.36, 4.27, 31.22], [-10.85, 4.27, 29.13], [-9.41, 2.13, 29.16], [-0.47, 2.13, 29.16], [-1.95, 2.13, 27.13], [-0.46, 4.27, 27.02], [-9.41, 4.27, 27.02], [-10.84, 4.27, 24.84], [-9.43, 2.13, 25.03], [-0.44, 2.13, 25.03], [-2.18, 2.13, 23.2], [-0.79, 4.27, 22.85], [-9.07, 4.27, 22.85]], "relaxed_positions_A": [[-6.91, 0.01, 7.15], [-4.94, 2.14, 7.58], [-6.9, 2.14, 9.44], [-4.93, 0.0, 10.02], [-6.9, 2.14, 12.4], [-4.93, 4.28, 12.97], [-6.9, 0.0, 14.78], [-4.93, 2.14, 15.36], [-6.87, 4.28, 17.75], [-4.93, 2.14, 18.38], [-6.9, 2.14, 20.12], [-4.93, 4.27, 21.05], [-2.96, 0.01, 7.15], [-0.99, 2.14, 7.58], [-2.96, 2.14, 9.44], [-0.99, 0.0, 10.02], [-2.96, 2.14, 12.4], [-0.99, 4.28, 12.97], [-2.96, 0.0, 14.78], [-0.99, 2.14, 15.36], [-2.99, 4.28, 17.75], [-1.01, 2.14, 18.26], [-2.96, 2.14, 20.12], [-0.94, 4.27, 20.57], [-10.85, 0.01, 7.15], [-8.88, 2.14, 7.58], [-10.85, 2.14, 9.44], [-8.87, 0.0, 10.02], [-10.84, 2.14, 12.4], [-8.87, 4.28, 12.97], [-10.84, 0.0, 14.78], [-8.87, 2.14, 15.36], [-10.84, 4.27, 17.74], [-8.85, 2.14, 18.26], [-10.84, 2.14, 20.22], [-8.92, 4.27, 20.56], [-4.93, 4.27, 33.23], [-3.6, 2.13, 33.26], [-6.27, 2.13, 33.27], [-7.89, 2.13, 31.31], [-6.43, 4.27, 31.31], [-3.44, 4.27, 31.31], [-4.93, 4.27, 29.22], [-3.49, 2.13, 29.26], [-6.38, 2.13, 29.26], [-7.93, 2.13, 27.19], [-6.46, 4.27, 27.21], [-3.4, 4.27, 27.21], [-4.93, 4.27, 25.16], [-3.57, 2.13, 25.25], [-6.29, 2.13, 25.25], [-7.68, 2.13, 23.22], [-6.27, 4.27, 22.96], [-3.6, 4.27, 22.96], [-10.84, 4.27, 33.23], [-9.51, 2.13, 33.26], [-0.36, 2.13, 33.27], [-1.97, 2.13, 31.31], [-0.52, 4.27, 31.31], [-9.35, 4.27, 31.31], [-10.84, 4.27, 29.22], [-9.4, 2.13, 29.26], [-0.47, 2.13, 29.26], [-1.94, 2.13, 27.19], [-0.45, 4.27, 27.1], [-9.41, 4.27, 27.1], [-10.84, 4.27, 25.0], [-9.44, 2.13, 25.04], [-0.43, 2.13, 25.04], [-2.19, 2.13, 23.22], [-0.78, 4.27, 22.86], [-9.08, 4.27, 22.86]], "largest_force_eV_per_A": 0.045}, "run_times": ["structure search with the learned potential PET-MAD and D3 (72 atoms): 110 s on 16 vCPUs (AMD EPYC).", "r²SCAN+rVV10 relaxation of a slab in our DFT code, 4 runs (36 to 72 atoms): 80 to 462 s each on 16 vCPUs (AMD EPYC).", "r²SCAN+rVV10 single point of a slab in our DFT code, 4 runs (36 to 72 atoms): 89 to 881 s each on 16 vCPUs (AMD EPYC, Intel Xeon).", "r²SCAN+rVV10 relaxation of a slab in our DFT code (36 atoms): 44 s on 16 vCPUs (AMD EPYC).", "r²SCAN+rVV10 single point of a slab in our DFT code (36 atoms): 65 s on 16 vCPUs (AMD EPYC)."]}